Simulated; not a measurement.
{"formula": "La3Pd4Ga2", "space_group": "C2/m", "property": "relaxed structure and formation energy", "method": {"name": "r²SCAN", "program": "dft", "known_error": "On alloys and other crystals with few anions or none in our tests, it missed measured formation enthalpies by 0.05 eV per atom and volumes by 1.5% on average. Its competing phases and elements may have used any of our builds. Put on one zero, their energies agreed within 0.13 meV per atom in nine of ten, but about one magnetic run in fifty ended in another state."}, "notes": ["A learned potential took the relaxation's first steps, and DFT finished it. No distortion of lower symmetry was looked for, except any that an order of spins or orbitals brings, so the crystal may be unstable against one.", "The hull is built from a list of measured and predicted phases of these elements, in the same method. Most of those were relaxed by a learned potential and then loosely by DFT, which in a few left the potential's cell as it was.", "In our tests the cohesive energies of 22 transition metals missed by 0.4 eV per atom on average, and a compound carries its elements' errors in proportion.", "The states at the Fermi level are averaged over about 0.1 eV.", "A label such as La1 counts that element's sites, in the structure's order.", "The formation energy is relative to double hcp La, fcc Pd (ferromagnetic in r²SCAN, unlike the real metal; the moments lower that metal by about 10 meV per Pd atom) and α-Ga."], "values": {"formation_energy_eV_per_atom": -0.847, "energy_above_hull_meV_per_atom": 41, "cohesive_energy_eV_per_atom": 4.61, "band_gap_eV": 0.0, "states_at_fermi_level_per_eV_per_atom": 0.59, "unenhanced_sommerfeld_coefficient_mJ_per_K2_per_mol_of_atoms": 1.39, "density_g_per_cm3": 8.15, "volume_Å3_per_atom": 22.22, "magnetic_order": "none", "dimensions_of_bonding": 3, "is_polar": false, "nearest_neighbours_Å": {"Pd–Ga": 2.61, "La–Pd": 2.94}, "neighbours": {"La1": "8 Pd (2 at 3.09, 4 at 3.21 and 2 at 3.43 Å) and 6 Ga (2 at 3.50 and 4 at 3.67 Å)", "La2": "6 Pd at 2.94 to 3.23 Å, 4 Ga (1 at 3.30, 2 at 3.45 and 1 at 3.49 Å) and 3 La (1 at 3.48 and 2 at 3.85 Å)", "Pd1": "2 Ga at 2.68 Å, 2 Pd at 2.83 and 2.86 Å and 6 La at 3.06 to 3.43 Å", "Pd2": "3 Ga (2 at 2.61 and 1 at 2.63 Å), 3 Pd (2 at 2.80 and 1 at 2.86 Å) and 4 La (1 at 2.94, 1 at 3.09 and 2 at 3.21 Å)", "Ga": "5 Pd (2 at 2.61, 1 at 2.63 and 2 at 2.68 Å) and 7 La at 3.30 to 3.67 Å [icosahedron]"}, "lowest_mixture_of_other_formulas": [{"formula": "LaPdGa", "space_group": "Pnma", "share_of_atoms": 0.556, "formation_energy_eV_per_atom": -0.89, "structure_is_by_analogy": true}, {"formula": "La3Pd5", "space_group": "Fdd2", "share_of_atoms": 0.296, "formation_energy_eV_per_atom": -0.879, "structure_is_by_analogy": true}, {"formula": "LaPd2Ga", "space_group": "Pnma", "share_of_atoms": 0.148, "formation_energy_eV_per_atom": -0.898, "structure_is_from": "the Materials Project"}], "energy_above_that_mixture_meV_per_atom": 41}, "structure": {"cell": {"a": 10.37, "b": 4.443, "c": 8.781, "beta": 98.74}, "sites": [["La", "2a", 0, 0, 0], ["La", "4i", 0.3798, 0, 0.6184], ["Pd", "4i", 0.0885, 0, 0.6396], ["Pd", "4i", 0.278, 0, 0.9133], ["Ga", "4i", 0.3127, 0, 0.2166]], "relaxed_in": "r²SCAN", "before_relaxation": {"source": "a calculated one from the Alexandria database", "space_group": "C2/m", "cell": {"a": 10.378, "b": 4.475, "c": 8.807, "beta": 97.63}, "sites": [["La", "2a", 0, 0, 0], ["La", "4i", 0.378, 0, 0.6168], ["Pd", "4i", 0.0865, 0, 0.6386], ["Pd", "4i", 0.2776, 0, 0.9117], ["Ga", "4i", 0.3182, 0, 0.2159]]}}, "notes_on_the_results": {"notes": ["Another structure of this formula, one from Alexandria in space group C2/m too but with its atoms arranged differently, lies 21 meV per atom below the crystal. That structure has a formation energy of −0.868 eV per atom and 22.2 Å³ per atom, and is listed with 9 atoms in its primitive cell. On its own mesh of k-points, that structure's gap is zero in r²SCAN.", "The relaxed crystal is itself among the listed phases, one built by analogy with a form of La₃Ni₄Ga₂.", "No lower state came from starting with parallel or opposed spins."]}, "run_times": {"relaxation_and_ground_state": ["The learned potential PET-MAD, first guess at the structure, which DFT may not use (9 atoms): 14 s on 4 vCPUs (Intel Xeon).", "r²SCAN single point, 3 runs (9 atoms): from 11 s (180 k-points, light settings) to 15 s (60 k-points, spin-polarised) on 4 vCPUs (AMD EPYC), summing to 39 s.", "r²SCAN single point, 9 runs: from 6 s to 41 s (both of those: 9 atoms, 180 k-points, spin-polarised, light settings) on 16 vCPUs, summing to 2.5 min.", "r²SCAN relaxation (9 atoms, 200 k-points, 7 steps): 14 s on 16 vCPUs (Intel Xeon).", "r²SCAN single point with band energies (9 atoms, 240 k-points, bands at 347 k-points): 15 s on 16 vCPUs (Intel Xeon).", "Together these used 51 vCPU-minutes."]}}